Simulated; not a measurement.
{"formula": "C6H10S", "space_group": "C2/c", "property": "relaxed structure and formation energy", "method": {"name": "r²SCAN+rVV10", "program": "dft", "known_error": "On molecular and organic crystals with hydrogen in our tests, none with a Hubbard U, it put 14 formation energies 0.1 eV per atom below their measured enthalpies, and made volumes 5% too small, on average. Its competing phases and elements may have used any of our builds. Put on one zero, their energies agreed within 0.13 meV per atom in nine of ten, but about one magnetic run in fifty ended in another state."}, "notes": ["The hull is built from a list of measured and predicted phases of these elements, in the same method. Most of those were relaxed by a learned potential and then loosely by DFT, which in a few left the potential's cell as it was.", "The formation energy leaves out zero-point energy, which matters with so much hydrogen.", "The cohesive energy is relative to free atoms, and not to free molecules.", "An organic compound can lie far above the hull and still keep, since its bonds change only over high barriers.", "The groups are judged by their atoms' distances, and leave out bonds to metals.", "A label such as C1 counts that element's sites, in the structure's order.", "The formation energy is relative to graphite, H₂ molecules and orthorhombic S₈.", "In a crystal of molecules, the gap in r²SCAN+rVV10 was typically 35 to 45% narrower than by G₀W₀ in our tests."], "structure": {"cell": {"a": 11.016, "b": 10.119, "c": 5.909, "beta": 102.84}, "sites": [["C", "8f", 0.0639, 0.2184, 0.0701], ["C", "8f", 0.1746, 0.2883, 0.2074], ["C", "8f", 0.1794, 0.4175, 0.2511], ["H", "8f", 0.0094, 0.2872, 0.5115], ["H", "8f", 0.0881, 0.1556, 0.9361], ["H", "8f", 0.1009, 0.4815, 0.1815], ["H", "8f", 0.2541, 0.2261, 0.2808], ["H", "8f", 0.238, 0.037, 0.6438], ["S", "4e", 0, 0.1026, 0.25]], "relaxed_in": "r²SCAN+rVV10", "before_relaxation": {"source": "a measured one from the Crystallography Open Database", "space_group": "C2/c", "cell": {"a": 11.112, "b": 10.342, "c": 6.219, "beta": 103.75}, "sites": [["C", "8f", 0.061, 0.2155, 0.0779], ["C", "8f", 0.1718, 0.2863, 0.2058], ["C", "8f", 0.1777, 0.4118, 0.2376], ["H", "8f", 0.0088, 0.2753, 0.496], ["H", "8f", 0.0813, 0.1632, 0.963], ["H", "8f", 0.1046, 0.4656, 0.173], ["H", "8f", 0.245, 0.2332, 0.274], ["H", "8f", 0.247, 0.046, 0.68], ["S", "4e", 0, 0.1034, 0.25]]}}, "values": {"formation_energy_eV_per_atom": -0.02, "energy_above_hull_meV_per_atom": 170, "cohesive_energy_eV_per_atom": 4.3, "band_gap_eV": 3.76, "gap_is_direct": false, "least_direct_gap_eV": 3.85, "density_g_per_cm3": 1.18, "volume_Å3_per_atom": 9.45, "magnetic_order": "none", "covalent_groups_of_non_metals_per_formula_unit": {"C6H10S": 1}, "dimensions_of_bonding": 0, "is_polar": false, "nearest_neighbours_Å": {"C–H": 1.08, "C–S": 1.83}, "neighbours": {"C1": "2 H at 1.09 Å (109° apart), 1 C at 1.49 Å and 1 S at 1.83 Å (C–C–S 111°)", "C2": "1 H at 1.09 Å and 2 C at 1.33 and 1.49 Å (C–C–C 125°)", "C3": "2 H at 1.08 and 1.09 Å (117° apart) and 1 C at 1.33 Å", "H1, H2, H3, H4 and H5": "1 C at 1.08 to 1.09 Å", "S": "2 C at 1.83 Å (100° apart)"}, "lowest_mixture_of_other_formulas": [{"formula": "CH4", "space_group": "I-43m", "share_of_atoms": 0.735, "formation_energy_eV_per_atom": -0.258, "structure_is_from": "the Materials Project"}, {"formula": "C", "share_of_atoms": 0.206}, {"formula": "S", "share_of_atoms": 0.059}], "energy_above_that_mixture_meV_per_atom": 170}, "measured": ["Measured at 143 K: a = 11.112 Å, b = 10.342 Å, c = 6.219 Å and β = 103.75° (Acta Crystallographica C, 1997; COD 2006353). The relaxed volume is 7.5% smaller. In the measured cell, the relaxed fractional coordinates put every atom but H within 0.11 Å of its measured place, and every H within 0.25 Å. A measured place of H is often rough, above all where it was found with X-rays, which hardly see H and put it too near the atom that it is bonded to."], "notes_on_the_results": {"notes": ["DFT reaches this structure both by itself and after a learned potential has taken the relaxation's first steps. No distortion of lower symmetry was looked for, except any that an order of spins or orbitals brings, so the crystal may be unstable against one.", "Its volume ends 7% smaller than in the measured structure from which it began. The calculation leaves out thermal and zero-point expansion.", "The strongest bonds, judged by their lengths, form separate C₆H₁₀S groups, and the shortest contact between those is H–H at 2.59 Å. Between atoms other than H it is C–C at 3.34 Å.", "No other structure of this formula was found to lie lower.", "No moments survive from a start with parallel spins.", "The band gap is indirect, from a point near k = (0, 0.76, 0) to Γ. The least direct gap lies at Γ. Here k is in the reciprocal axes of the conventional cell."]}, "run_times": {"relaxation_and_ground_state": ["The learned potential PET-MAD, first guess at the structure, which DFT may not use (34 atoms): 15 s on 4 vCPUs (Intel Xeon).", "r²SCAN+rVV10 single point, 2 runs (34 atoms, 30 k-points, spin-polarised): 5 to 6 s each on 16 vCPUs (AMD EPYC).", "r²SCAN+rVV10 relaxation, 4 runs (34 atoms): from 8 s (24 k-points, 9 steps) to 18 s (30 k-points, 17 steps) on 16 vCPUs (AMD EPYC), summing to 45 s.", "r²SCAN+rVV10 single point with band energies, 2 runs (34 atoms, 30 k-points): 7 s (bands at 14 k-points) and 8 s (bands at 76 k-points) on 16 vCPUs (AMD EPYC).", "Together these used 20 vCPU-minutes."]}}